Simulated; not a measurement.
{"material": "amorphous Si₈₇La₁₃ oxide", "family": "silicate glasses and oxynitrides", "design": {"base": "Si", "second": "La", "second_percent": 13, "third": null, "third_percent": 0, "fourth": null, "fourth_percent": 0, "nitrogen": 0}, "nominal_atomic_percent": {"La": 4.43, "O": 65.93, "Si": 29.64}, "method": "One cell of this glass, which learned potentials quenched from the melt and DFT then relaxed. One cell's values scatter about the glass's. Springs kept the hot anions from pairing. So fast a quench leaves more disorder than a real glass has, and the composition may really crystallise or unmix. VASP then calculated the cells in r²SCAN+rVV10 at one k-point, without spin. A cell counts as relaxed if no force is over 0.15 eV/Å. A learned potential proposes how the ions follow a strain or a field, and directions in which it slides are pinned. That can leave one cell's modulus a fifth too high. The moduli are Voigt's averages, an upper bound. Neighbours are counted within 1.32 times the cation's usual distance to its three nearest anions, and their means are over the cations. The mean bond length averages each kind of bond's median. The formation energy is from the elements' crystals and molecules, whose runs had their own cutoff and k-meshes, with no correction. The electrons' responses are plain r²SCAN's. The spectrum is of independent electrons on a finer mesh, with the empty bands raised by HSE06's shift. Tauc's line is fitted where α is 30,000 to 200,000 per cm, and no gap is given where it ends well below the cells' lowest transitions. The index is at 633 nm, from ε∞ in a finite field, with that spectrum's dispersion.", "check_against_measurements": {"summary": "Against measurements on dense films and bulk glasses of oxides and oxynitrides, this method's mean error, and its root-mean-square error in a change, were: density 1% low and 5% (45 cases); Young's modulus 18% low and 21% (29 cases); index 1% high and 3% (34 cases); dielectric constant κ 3% low and 37% (76 cases); Tauc gap 13% low and 23% (31 cases, and 1 with no value). Over amorphous materials of all sorts, they were 1% high and 2% for 50 bond lengths, and 1% high and 13% for 53 coordination numbers. No formation energy or thermal conductivity was compared.", "properties": {"density": {"bar": "met", "least_change_taken_as_resolved": "12%"}, "Young's modulus": {"bar": "missed, with an error in a change of 21% (23% among films), against a bar of 11% and 64% for predicting no change", "least_change_taken_as_resolved": "26%"}, "refractive index": {"bar": "missed, with an error in a change of 4.1% among films, against a bar of 3.5% and 19% for predicting no change", "least_change_taken_as_resolved": "7%"}, "dielectric constant κ": {"bar": "missed, with an error in a change of 37% (45% among films), against a bar of 15% and 90% for predicting no change", "least_change_taken_as_resolved": "57%"}, "Tauc gap": {"bar": "missed, with an error in a change of 23%, against a bar of 9% and 39% for predicting no change", "least_change_taken_as_resolved": "26%"}, "mean bond length": {"bar": "missed, with an error in a change of 2.7% among films, against a bar of 2% and 22% for predicting no change", "least_change_taken_as_resolved": "4%"}, "mean coordination number": {"bar": "missed, with an error in a change of 13% (15% among films), against a bar of 10% and 69% for predicting no change", "least_change_taken_as_resolved": "17%"}}}, "atoms_in_the_cell": {"La": 4, "O": 64, "Si": 29}, "density_g_per_cm3": 2.685, "youngs_modulus_gpa": 65.249, "mean_coordination": 4.273, "mean_bond_length_angstrom": 1.757, "formation_energy_ev_per_atom": -3.044, "static_dielectric_constant": 5.12, "refractive_index": 1.526, "tauc_gap_ev": 6.315, "bulk_modulus_gpa": 42.689, "shear_modulus_gpa": 26.199, "electronic_dielectric_constant": 2.303, "hse06_gap_between_levels_at_gamma_ev": 5.751, "failures": [], "structure_from_the_learned_potential": {"cubic_cell_side_angstrom": 11.365, "positions_angstrom": {"La": [[10.285, 5.887, 10.554], [10.111, 0.337, 4.877], [0.591, 8.998, 2.309], [4.171, 8.918, 4.11]], "O": [[1.338, 2.793, 7.916], [1.108, 8.824, 7.158], [10.995, 11.117, 2.756], [6.45, 10.985, 7.039], [4.431, 4.568, 10.789], [3.505, 8.54, 10.433], [8.204, 5.318, 0.014], [8.896, 8.475, 10.268], [10.217, 2.961, 7.444], [1.726, 8.996, 4.44], [10.699, 7.451, 3.969], [8.047, 2.135, 8.883], [5.701, 6.769, 4.403], [4.637, 11.133, 4.291], [4.609, 1.911, 11.16], [0.54, 2.61, 5.329], [0.145, 7.295, 9.219], [3.31, 4.502, 8.46], [6.178, 9.745, 2.79], [5.877, 0.608, 9.376], [7.004, 5.446, 2.465], [7.926, 3.975, 7.006], [8.348, 10.969, 9.437], [10.995, 4.168, 0.489], [8.517, 0.256, 2.061], [10.067, 10.168, 0.57], [3.67, 1.864, 8.723], [4.441, 3.129, 3.997], [6.02, 8.229, 11.078], [7.225, 0.177, 4.523], [1.296, 9.688, 9.674], [8.041, 8.477, 1.42], [7.55, 1.371, 11.268], [11.083, 4.911, 4.617], [5.497, 4.429, 5.984], [9.689, 9.593, 5.235], [11.074, 2.914, 2.918], [11.282, 0.663, 6.758], [8.1, 7.531, 4.705], [6.922, 6.353, 6.814], [8.76, 3.48, 1.827], [3.365, 2.914, 6.352], [6.125, 8.698, 6.009], [2.026, 4.112, 3.58], [3.441, 11.123, 10.279], [6.259, 3.591, 0.954], [6.085, 0.967, 2.255], [3.591, 3.36, 1.566], [1.4, 6.679, 5.612], [6.619, 10.428, 0.502], [3.504, 8.206, 6.107], [10.16, 6.967, 6.222], [4.747, 6.678, 9.243], [5.485, 7.645, 2.001], [10.488, 7.648, 0.846], [4.239, 5.505, 2.823], [10.387, 9.593, 8.433], [10.414, 1.564, 0.837], [2.099, 9.779, 0.874], [8.316, 1.426, 6.392], [5.379, 9.112, 8.622], [5.762, 1.894, 5.977], [7.9, 8.944, 7.869], [5.939, 4.517, 8.581]], "Si": [[6.412, 9.425, 7.449], [4.956, 8.152, 9.886], [11.267, 6.396, 5.149], [7.155, 0.437, 1.153], [2.55, 9.814, 10.687], [0.559, 3.644, 4.077], [0.219, 2.211, 6.914], [10.316, 3.103, 1.448], [9.573, 8.032, 5.087], [8.647, 2.629, 7.487], [7.428, 0.894, 9.726], [10.04, 0.149, 1.503], [1.93, 8.229, 5.915], [7.598, 4.489, 1.233], [8.909, 9.515, 9.004], [6.449, 8.885, 1.217], [4.379, 0.985, 9.877], [0.427, 8.763, 8.643], [9.316, 8.686, 0.463], [6.747, 7.28, 5.517], [4.584, 5.097, 9.287], [4.759, 3.36, 0.444], [5.98, 11.233, 3.452], [5.684, 6.274, 2.827], [6.855, 0.747, 5.992], [6.563, 4.812, 7.13], [4.748, 3.066, 5.562], [3.545, 4.042, 3.008], [2.931, 3.027, 7.906]]}}, "structure_relaxed_by_dft": {"cubic_cell_side_angstrom": 11.397, "positions_angstrom": {"La": [[10.318, 5.942, 10.646], [10.105, 0.341, 4.878], [0.608, 9.053, 2.302], [4.203, 8.937, 4.182]], "O": [[1.343, 2.788, 7.94], [1.054, 8.808, 7.127], [11.021, 11.165, 2.754], [6.434, 10.994, 7.06], [4.483, 4.515, 10.791], [3.495, 8.545, 10.42], [8.229, 5.34, 0.057], [8.91, 8.528, 10.312], [10.24, 2.934, 7.426], [1.761, 8.958, 4.423], [10.719, 7.51, 3.954], [8.097, 2.153, 8.919], [5.72, 6.778, 4.432], [4.64, 11.162, 4.301], [4.652, 1.872, 11.238], [0.575, 2.701, 5.359], [0.136, 7.352, 9.263], [3.318, 4.525, 8.486], [6.183, 9.78, 2.801], [5.906, 0.649, 9.389], [7.02, 5.454, 2.496], [7.934, 3.932, 6.976], [8.367, 11.013, 9.46], [11.026, 4.205, 0.545], [8.543, 0.288, 2.084], [10.065, 10.231, 0.567], [3.678, 1.902, 8.805], [4.411, 3.111, 4.013], [6.004, 8.276, 11.147], [7.229, 0.154, 4.544], [1.333, 9.752, 9.605], [8.057, 8.521, 1.439], [7.577, 1.381, 11.307], [11.081, 4.951, 4.523], [5.513, 4.421, 5.967], [9.714, 9.628, 5.258], [11.099, 2.888, 2.938], [11.344, 0.675, 6.705], [8.108, 7.59, 4.699], [6.975, 6.335, 6.808], [8.784, 3.489, 1.864], [3.391, 2.9, 6.401], [6.136, 8.69, 6.059], [2.017, 4.138, 3.545], [3.486, 11.135, 10.29], [6.293, 3.59, 0.98], [6.108, 0.982, 2.28], [3.619, 3.382, 1.563], [1.373, 6.662, 5.599], [6.647, 10.473, 0.524], [3.489, 8.182, 6.152], [10.16, 6.971, 6.194], [4.803, 6.67, 9.314], [5.507, 7.667, 2.039], [10.511, 7.719, 0.871], [4.256, 5.512, 2.854], [10.415, 9.646, 8.463], [10.435, 1.588, 0.83], [2.065, 9.797, 0.802], [8.319, 1.38, 6.436], [5.415, 9.113, 8.668], [5.772, 1.881, 5.98], [7.934, 8.975, 7.897], [5.957, 4.512, 8.564]], "Si": [[6.435, 9.437, 7.487], [4.971, 8.16, 9.93], [11.27, 6.414, 5.115], [7.179, 0.457, 1.17], [2.557, 9.839, 10.657], [0.555, 3.668, 4.065], [0.237, 2.224, 6.908], [10.339, 3.115, 1.474], [9.59, 8.071, 5.082], [8.671, 2.606, 7.494], [7.459, 0.913, 9.76], [10.06, 0.174, 1.506], [1.917, 8.203, 5.916], [7.623, 4.5, 1.269], [8.937, 9.559, 9.036], [6.46, 8.927, 1.247], [4.406, 0.99, 9.921], [0.419, 8.802, 8.637], [9.325, 8.745, 0.477], [6.777, 7.292, 5.533], [4.617, 5.088, 9.304], [4.8, 3.34, 0.454], [5.986, 11.267, 3.463], [5.699, 6.288, 2.854], [6.854, 0.722, 6.016], [6.586, 4.796, 7.11], [4.753, 3.054, 5.574], [3.55, 4.047, 3.013], [2.939, 3.038, 7.948]]}}, "run_times": ["melt and quench on the learned potential PET-MAD-S 1.6 (with VASP's single points, to correct its pressure), 6 runs (97 to 102 atoms): 6,422 to 8,557 s each on 4 vCPUs (AMD EPYC).", "r²SCAN+rVV10 relaxation in VASP, 6 runs (97 to 102 atoms): 268 to 2,185 s each on 16 vCPUs (AMD EPYC, Intel Xeon).", "r²SCAN response to a field in VASP, 4 runs (97 to 102 atoms): 1,085 to 2,653 s each on 16 vCPUs (AMD EPYC, Intel Xeon).", "r²SCAN+rVV10 force constants in VASP, 4 runs (97 to 102 atoms): 652 to 1,025 s each on 16 vCPUs (AMD EPYC).", "r²SCAN+rVV10 elastic constants in VASP, 6 runs (97 to 102 atoms): 946 to 2,690 s each on 16 vCPUs (AMD EPYC, Intel Xeon).", "HSE06 levels in VASP, 4 runs (97 to 102 atoms): 158 to 216 s each on 16 vCPUs (AMD EPYC, Intel Xeon).", "r²SCAN optical spectrum in VASP, 4 runs (97 to 102 atoms): 781 to 1,092 s each on 16 vCPUs (AMD EPYC).", "r²SCAN response to a field in VASP (again, by damped steps, as the Born charges had missed their sum rule) (102 atoms): 2,249 s on 16 vCPUs (AMD EPYC)."]}